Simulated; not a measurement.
{"formula": "Ba2ZnP2", "space_group": "Ibam", "property": "infrared spectrum", "method": {"name": "r²SCAN+rVV10, from the harmonic vibrations at Γ and the Born charges, with the response to a field in r²SCAN", "program": "dft", "known_error": "In our tests of r²SCAN on 200 measured infrared and Raman lines of 41 crystals, half of the frequencies were within 1.6% and nine in ten within 7%, soft ones worst, but no intensity was compared with a measurement."}, "notes": ["By symmetry, the optical modes are 4Ag + 5B1g + 3B2g + 3B3g, seen in Raman spectra alone; 2B1u + 4B2u + 4B3u, seen in infrared spectra alone; and 2Au, seen in neither.", "Only a few kinds of bond are examined in naming a mode's motion, so it may also stretch others.", "The lines are at their harmonic, transverse frequencies. Stability away from Γ wasn't calculated. Intensities are areas, averaged over directions and for a mole of the formula as it's written. A relative one has the largest as 100, and is null where symmetry forbids the line. Brackets give the direction of the field that is absorbed. Only the main shares of the kinetic energy are given."], "caution": "The crystal's structure or ground state is in some doubt; see the notes after the results.", "structure": {"cell": {"a": 6.747, "b": 13.142, "c": 6.366}, "sites": [["Ba", "8j", 0.1922, 0.36, 0], ["Zn", "4a", 0, 0, 0.25], ["P", "8j", 0.1978, 0.1052, 0]], "relaxed_in": "r²SCAN+rVV10", "starting_structure": "a calculated one, made by putting other elements into a structure from the Materials Project or the Crystallography Open Database and relaxing it with the learned potential PET-OMat"}, "values": {"infrared_active_lines": 10, "strongest_line_cm-1": 195, "its_intensity_km_per_mol": 978, "total_intensity_km_per_mol": 2715, "highest_polar_longitudinal_frequency_cm-1": 283, "lines": [{"frequency_cm-1": 68, "symmetry": "B3u (∥ a)", "relative_intensity": 0, "raman_active": false, "kinetic_energy": "Ba 87%"}, {"frequency_cm-1": 68, "symmetry": "B3g", "relative_intensity": null, "raman_active": true, "kinetic_energy": "Ba 93%"}, {"frequency_cm-1": 77, "symmetry": "B2u (∥ b)", "relative_intensity": 2, "raman_active": false, "kinetic_energy": "Ba 84%"}, {"frequency_cm-1": 77, "symmetry": "B1g", "relative_intensity": null, "raman_active": true, "kinetic_energy": "Ba 96%"}, {"frequency_cm-1": 80, "symmetry": "B1g", "relative_intensity": null, "raman_active": true, "kinetic_energy": "Ba 89%"}, {"frequency_cm-1": 81, "symmetry": "Ag", "relative_intensity": null, "raman_active": true, "kinetic_energy": "Ba 100%"}, {"frequency_cm-1": 86, "symmetry": "Au", "relative_intensity": null, "raman_active": false, "kinetic_energy": "Ba 100%"}, {"frequency_cm-1": 87, "symmetry": "B2g", "relative_intensity": null, "raman_active": true, "kinetic_energy": "Ba 84%, Zn 16%"}, {"frequency_cm-1": 106, "symmetry": "Ag", "relative_intensity": null, "raman_active": true, "kinetic_energy": "Ba 99%"}, {"frequency_cm-1": 110, "symmetry": "B1u (∥ c)", "relative_intensity": 22, "raman_active": false, "kinetic_energy": "Zn 47%, Ba 31%, P 22%"}, {"frequency_cm-1": 134, "symmetry": "B2g", "relative_intensity": null, "raman_active": true, "kinetic_energy": "Zn 77%, Ba 15%"}, {"frequency_cm-1": 135, "symmetry": "B3u (∥ a)", "relative_intensity": 44, "raman_active": false, "kinetic_energy": "P 46%, Ba 38%, Zn 16%"}, {"frequency_cm-1": 137, "symmetry": "B1g", "relative_intensity": null, "raman_active": true, "kinetic_energy": "P 90%"}, {"frequency_cm-1": 140, "symmetry": "B3g", "relative_intensity": null, "raman_active": true, "kinetic_energy": "Zn 83%"}, {"frequency_cm-1": 144, "symmetry": "B2u (∥ b)", "relative_intensity": 16, "raman_active": false, "kinetic_energy": "Ba 46%, Zn 38%, P 16%"}, {"frequency_cm-1": 166, "symmetry": "B1g", "relative_intensity": null, "raman_active": true, "kinetic_energy": "Zn 65%, P 23%"}, {"frequency_cm-1": 172, "symmetry": "B2u (∥ b)", "relative_intensity": 12, "raman_active": false, "kinetic_energy": "P 90%"}, {"frequency_cm-1": 182, "symmetry": "Ag", "relative_intensity": null, "raman_active": true, "kinetic_energy": "P 99%"}, {"frequency_cm-1": 182, "symmetry": "B3u (∥ a)", "relative_intensity": 16, "raman_active": false, "kinetic_energy": "P 51%, Zn 43%"}, {"frequency_cm-1": 195, "symmetry": "B1u (∥ c)", "relative_intensity": 100, "raman_active": false, "kinetic_energy": "P 63%, Zn 37%", "motion": "stretches Zn–P"}, {"frequency_cm-1": 218, "symmetry": "B3g", "relative_intensity": null, "raman_active": true, "kinetic_energy": "P 89%", "motion": "stretches Zn–P"}, {"frequency_cm-1": 228, "symmetry": "B2g", "relative_intensity": null, "raman_active": true, "kinetic_energy": "P 92%", "motion": "stretches Zn–P"}, {"frequency_cm-1": 231, "symmetry": "B3u (∥ a)", "relative_intensity": 22, "raman_active": false, "kinetic_energy": "P 87%", "motion": "stretches Zn–P"}, {"frequency_cm-1": 232, "symmetry": "B2u (∥ b)", "relative_intensity": 44, "raman_active": false, "kinetic_energy": "P 76%, Zn 23%", "motion": "stretches Zn–P"}, {"frequency_cm-1": 246, "symmetry": "Au", "relative_intensity": null, "raman_active": false, "kinetic_energy": "P 100%", "motion": "stretches Zn–P"}, {"frequency_cm-1": 267, "symmetry": "B1g", "relative_intensity": null, "raman_active": true, "kinetic_energy": "P 84%", "motion": "stretches Zn–P"}, {"frequency_cm-1": 277, "symmetry": "Ag", "relative_intensity": null, "raman_active": true, "kinetic_energy": "P 100%", "motion": "stretches Zn–P"}]}, "ground_state": {"method": "r²SCAN+rVV10", "program": "dft", "energy_above_hull_meV_per_atom": 0, "magnetic_order": "none"}, "notes_on_the_results": {"notes": ["The Born charges, as means over directions and each element's atoms, are 2.67 for Ba, 1.52 for Zn and −3.43 for P. A line's dipole needn't follow from the mean Born charges, since their principal values run from 1.03 to 2.33 for Zn and from −3.98 to −2.66 for P.", "The remaining notes are on the crystal's structure and ground state.", "At its size, the gap in r²SCAN+rVV10 is typically 20 to 40% too narrow, by our tests, and can be under half the real one."]}, "run_times": {"this_property": ["r²SCAN+rVV10 finite-difference Γ-point phonons with their ground state (10 atoms, 75 k-points): 46 s on 16 vCPUs (Intel Xeon).", "r²SCAN DFPT permittivity and Born charges with their ground state (10 atoms, 75 k-points, 400-point k-mesh for the density and further k-points of its own for the field's response): 56 s on 16 vCPUs (AMD EPYC).", "Together these used 27 vCPU-minutes."]}}